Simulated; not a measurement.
{"formula": "TaIr2Zn", "space_group": "Pmmm", "property": "relaxed structure and formation energy", "method": {"name": "r²SCAN", "program": "dft", "known_error": "On alloys and other crystals with few anions or none in our tests, it missed measured formation enthalpies by 0.05 eV per atom and volumes by 1.5% on average. Its competing phases and elements may have used any of our builds. Put on one zero, their energies agreed within 0.13 meV per atom in nine of ten, but about one magnetic run in fifty ended in another state."}, "notes": ["A learned potential took the relaxation's first steps, and DFT finished it. No distortion of lower symmetry was looked for, except any that an order of spins or orbitals brings, so the crystal may be unstable against one.", "The values with spin–orbit coupling rest on a further run, with no atom moved. All the others leave it out.", "The hull is built from a list of measured and predicted phases of these elements, in the same method. Most of those were relaxed by a learned potential and then loosely by DFT, which in a few left the potential's cell as it was.", "In our tests the cohesive energies of 22 transition metals missed by 0.4 eV per atom on average, and a compound carries its elements' errors in proportion.", "The states at the Fermi level are averaged over about 0.1 eV.", "The formation energy is relative to bcc Ta, fcc Ir and hcp Zn."], "values": {"formation_energy_eV_per_atom": -0.581, "energy_above_hull_meV_per_atom": 59, "cohesive_energy_eV_per_atom": 6.5, "band_gap_eV": 0.0, "states_at_fermi_level_per_eV_per_atom": 0.41, "unenhanced_sommerfeld_coefficient_mJ_per_K2_per_mol_of_atoms": 0.97, "density_g_per_cm3": 17.65, "volume_Å3_per_atom": 14.83, "magnetic_order": "none", "formation_energy_with_spin_orbit_eV_per_atom": -0.573, "band_gap_with_spin_orbit_eV": 0.0, "states_at_fermi_level_with_spin_orbit_per_eV_per_atom": 0.44, "dimensions_of_bonding": 3, "is_polar": false, "nearest_neighbours_Å": {"Ir–Zn": 2.68, "Ta–Ir": 2.73}, "neighbours": {"Ta": "8 Ir at 2.73 Å, 2 Zn at 2.89 Å and 2 Ta at 2.91 Å [cuboctahedron]", "Ir": "4 Zn at 2.68 Å, 4 Ta at 2.73 Å and 4 Ir (1 at 2.80, 2 at 2.91 and 1 at 2.97 Å) [cuboctahedron]", "Zn": "8 Ir at 2.68 Å, 2 Ta at 2.89 Å and 2 Zn at 2.91 Å [cuboctahedron]"}, "lowest_mixture_of_other_formulas": [{"formula": "TaIr3", "space_group": "Pm-3m", "share_of_atoms": 0.458, "formation_energy_eV_per_atom": -0.751, "structure_is_from": "the Materials Project"}, {"formula": "TaIrZn", "space_group": "Cmcm", "share_of_atoms": 0.406, "formation_energy_eV_per_atom": -0.508, "structure_is_from": "Alexandria"}, {"formula": "Ir2Zn11", "space_group": "I-43m", "share_of_atoms": 0.135, "formation_energy_eV_per_atom": -0.225, "structure_is_from": "the Materials Project"}], "energy_above_that_mixture_meV_per_atom": 0}, "structure": {"cell": {"a": 2.911, "b": 3.531, "c": 5.771}, "sites": [["Ta", "1a", 0, 0, 0], ["Ir", "2t", 0.5, 0.5, 0.2573], ["Zn", "1c", 0, 0, 0.5]], "relaxed_in": "r²SCAN", "before_relaxation": {"source": "a calculated one from the Alexandria database", "space_group": "Pmmm", "cell": {"a": 2.935, "b": 3.578, "c": 5.796}, "sites": [["Ta", "1a", 0, 0, 0], ["Ir", "2t", 0.5, 0.5, 0.2567], ["Zn", "1c", 0, 0, 0.5]]}}, "notes_on_the_results": {"notes": ["The crystal lies 59 meV per atom above another structure of this formula, one from Alexandria in space group I4/mmm. That structure has a formation energy of −0.640 eV per atom and 14.8 Å³ per atom, and is listed with 4 atoms in its primitive cell. On its own mesh of k-points, that structure's gap is zero in r²SCAN.", "No lower state came from starting with parallel or opposed spins."]}, "run_times": {"relaxation_and_ground_state": ["The learned potential PET-MAD, first guess at the structure, which DFT may not use (4 atoms): 11 s on 4 vCPUs (AMD EPYC).", "r²SCAN single point, 11 runs: from 6 s (4 atoms, 560 k-points, light settings) to 29 s (8 atoms, 252 k-points, spin-polarised, light settings) on 4 vCPUs (Intel Xeon), summing to 3.0 min.", "r²SCAN relaxation (4 atoms, 630 k-points, 7 steps): 16 s on 4 vCPUs (Intel Xeon).", "r²SCAN relaxation (4 atoms, 3,328 k-points, 6 steps): 17 s on 16 vCPUs (Intel Xeon).", "r²SCAN single point with band energies (4 atoms, 720 k-points, bands at 559 k-points): 17 s on 4 vCPUs (Intel Xeon).", "r²SCAN single point with density of states (4 atoms, 2,744 k-points): 29 s on 4 vCPUs (Intel Xeon).", "r²SCAN+SOC single point with density of states (4 atoms, 2,744 k-points): 13 s on 16 vCPUs (AMD EPYC).", "Together these used 25 vCPU-minutes."]}}